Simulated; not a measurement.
{"formula": "Pb2ZrTiO6", "space_group": "R3m", "property": "point defect", "of": {"defect": "interstitial H"}, "method": {"name": "HSE06 supercell at one k-point, with the atoms relaxed from where r²SCAN left them after a search in PBEsol, and corrected for its size, with r²SCAN's changes of energy in a larger supercell of 130 atoms", "program": "VASP 6.6.1, with our DFT code for the band gap and the permittivities, and pydefect 0.10.1 for the correction", "known_error": "Hydrogen's levels were 0.09 eV from measured ones on average in eight semiconductors, though in wide gaps it came out deep where a shallow state is also seen; those tests had no larger supercell and no relaxation in the hybrid."}, "notes": ["Charges from +1 to −1 were calculated, in a supercell of 60 atoms whose images lie 10.0 Å apart. There, at one mean-value k-point, away from Γ, VASP relaxed 23 defect structures with PBEsol, and then, with r²SCAN, the best at each charge that the defect held. A relaxation stops, often at its first step in the second functional, once it is predicted to gain under 4 meV more in the first or 8 meV in the second, and that gain is counted. One that runs out of steps may have up to 50 meV left. The size correction (after Kumagai and Oba) uses a static permittivity of 30 to 171 by axis.", "Only its likeliest places were calculated, so a lower one may have been missed. Only the nearest neighbours are listed, so longer bonds may be left out.", "The remaining notes are on the crystal's structure and ground state.", "In a wide-gap oxide of Ti, V, Nb, Ta, Mo or W, the gap in r²SCAN is typically 0 to 15% below the measured edge of absorption, by our tests."], "caution": "Some of these results are doubtful; see the notes after them.", "structure": {"cell": {"a": 5.735, "c": 14.245}, "sites": [["Pb", "3a", 0, 0, 0], ["Pb", "3a", 0, 0, 0.4975], ["Zr", "3a", 0, 0, 0.7296], ["Ti", "3a", 0, 0, 0.2297], ["O", "9b", 0.1667, 0.8333, 0.2936], ["O", "9b", 0.1768, 0.8232, 0.7987]], "relaxed_in": "r²SCAN", "starting_structure": "a calculated one from the Materials Project"}, "values": {"host_band_gap_eV": 3.9, "stable_charges": [1, 0, -1], "transition_levels": [{"charges": "+1/0", "above_valence_band_eV": 3.25, "below_conduction_band_eV": 0.65}, {"charges": "0/-1", "above_valence_band_eV": 3.29, "below_conduction_band_eV": 0.61}], "capture_of_a_carrier": {"charge_before": 0, "captures": "hole", "zero_phonon_line_eV": 3.25, "relaxation_energy_eV": 0.82, "mean_phonon_energy_meV": 80, "huang_rhys_factor": 10.3, "classical_barrier_to_nonradiative_capture_eV": 1.79, "emission_peak_if_radiative_eV": 2.43, "emission_width_at_300_K_eV": 0.63}}, "ground_state": {"method": "r²SCAN", "program": "our DFT code", "energy_above_hull_meV_per_atom": 31, "magnetic_order": "none"}, "notes_on_the_results": {"notes": ["VASP then relaxed the perfect cell and four of the defect's structures in HSE06, on the same lattice. The perfect cell's atoms moved by up to 0.03 Å, which gained 0.04 eV, and the defect's structures were given the same moves beforehand. The valence-band top is the perfect cell's highest level, moved by r²SCAN's step from its k-point to the true top. The gap of 3.90 eV is HSE06's by our DFT code on r²SCAN's structure, plus the 0.02 eV by which relaxing widened it at the cell's k-point. These values leave out spin–orbit coupling, which narrows the ground state's gap by 0.04 eV.", "With r²SCAN, VASP also relaxed the states that are stable or nearly so in a larger supercell, of 130 atoms whose images lie 12.8 Å apart, and corrected them likewise. That changed their energies by +0.07 eV at +1, +0.09 eV at 0 and −0.04 eV at −1. HSE06 wasn't run in that cell, and its energies at those charges are given the same changes.", "As the Fermi level rises through the gap, the defect's charge goes from +1 to 0, then −1. (+1/0) lies 3.25 eV above the valence-band top and 0.65 eV below the conduction-band bottom. (0/−1) lies 3.29 eV above the valence-band top and 0.61 eV below the conduction-band bottom.", "Counting from the valence-band top, the study from r²SCAN's energies, in HSE06's gap of 3.88 eV on r²SCAN's structure, has (+1/−1) at 3.13 eV.", "At a charge of +1, it has 1 O at 0.98 Å. At a charge of 0, with one unpaired electron and 91% of the atoms' spin on one Ti, it has 1 O at 0.97 Å. At a charge of −1, it has 1 Zr at 1.94 Å, 1 Pb at 2.08 Å and 2 O at 2.17 Å.", "The defect's own relaxation in HSE06 gained 0.04 eV at +1, 0.05 eV at 0 and 0.02 eV at −1.", "From H₂ gas at 1000 K and 1 bar, whatever else that would form, H⁺ costs −1.35 eV with the Fermi level at the valence-band top.", "At a charge of 0 the defect can capture a hole from the valence-band top, which frees 3.25 eV. The atoms then move, by 2.4 amu^½ Å in mass-weighted distance, and give 0.82 eV to phonons, so the emission peaks at 2.43 eV. Of that relaxation, 0.25 eV is the correction for the cell's size, mostly for the ions' polarisation beyond it. The motion and its forces are only those within the cell. By the forces that set off that motion, the phonons' mean energy is 80 meV, and so the Huang–Rhys factor is 10. That makes the band 0.60 eV wide at half its height in the cold, and 0.63 eV at 300 K. The two states' parabolas cross 1.8 eV up, which is the classical barrier to capture without light. Any error in HSE06's gap passes into these energies. Stiff modes rule the phonons' mean energy, so the Huang–Rhys factor is a lower bound. In our one test, HSE06 put the emission of C in GaN 0.6 eV too low.", "The charge 0 is stable by only 0.02 eV, which is within this method's error, so it may not be stable at all. In such a compound of Pb and Ti, HSE06's gap may be too wide as well as too narrow, and the levels' depths err with it.", "The remaining notes are on the crystal's structure and ground state.", "Another structure of this formula, one from the Materials Project in space group P4mm, lies 10 meV per atom below the crystal."]}, "run_times": {"this_property": ["Our DFT code, r²SCAN single point (10 atoms, 4×4×4 k-mesh): 6 s on 4 vCPUs (AMD EPYC).", "Our DFT code, HSE06 single point with band energies (10 atoms, 50 k-points, bands at 3 k-points): 34 s on 16 vCPUs (AMD EPYC).", "Our DFT code, r²SCAN single point with band energies (10 atoms, 5×5×5 k-mesh, bands at 4 k-points): 7 s on 4 vCPUs (AMD EPYC).", "Our DFT code, r²SCAN DFPT Γ-point phonons, permittivity and Born charges with their ground state (10 atoms, 4×4×4 k-mesh, 4×4×4 k-mesh for the density and further k-points of its own for the field's response): 17 s on 16 vCPUs (AMD EPYC).", "Our DFT code, r²SCAN DFPT Γ-point phonons with their ground state (10 atoms, 320 k-points): 36 s on 16 vCPUs (AMD EPYC).", "pydefect, finite-size charge corrections, 36 runs: 2 to 6 s each on 4 vCPUs, summing to 1.9 min.", "Its runs, timed or not, include those on the perfect crystal, and the semilocal search for the defect's structures."]}}